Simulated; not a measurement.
{"formula": "Sc3RhIr2Sn3", "space_group": "P-62m", "property": "Mössbauer parameters", "of": {"nucleus": "119Sn"}, "method": {"name": "r²SCAN", "program": "dft", "known_error": "In our tests its isomer shifts missed 27 measured ones by 0.12 mm/s on average, and its splittings were typically a quarter off, and too large for tin(II)."}, "notes": ["The parameters are for atoms at rest. Velocities are for the γ ray of 23.87 keV. The splitting has the sign of eQVzz, for the excited level's tabulated quadrupole moment Q of −132 mb (Stone, IAEA, INDC(NDS)-0833, 2021).", "The isomer shift is against CaSnO₃ or SnO₂, from the density at the nucleus by a straight line that is fitted to the measured shifts of 27 sites. How well it ranks similar crystals hasn't been tested.", "Spin–orbit coupling is left out, which can move the gradients at and beside Ir and Sn. In our tests it moved some heavy elements' by next to nothing, and Bi's in Bi₂Se₃ by over half."], "structure": {"cell": {"a": 7.552, "c": 3.397}, "sites": [["Sc", "3f", 0.3965, 0, 0], ["Rh", "1a", 0, 0, 0], ["Ir", "2d", "1/3", "2/3", 0.5], ["Sn", "3g", 0.7248, 0, 0.5]], "relaxed_in": "r²SCAN", "starting_structure": "a calculated one from the Open Quantum Materials Database"}, "values": {"sites": {"Sn": {"isomer_shift_mm_per_s": 1.58, "quadrupole_splitting_mm_per_s": -1.01, "Vzz_1e21_V_per_m2": 12.0, "asymmetry": 0.29, "Vzz_axis": "along c"}}}, "ground_state": {"method": "r²SCAN", "program": "dft", "energy_above_hull_meV_per_atom": 0, "magnetic_order": "none"}, "notes_on_the_results": {"notes": ["By Löwdin's projections, Sn's valence shell holds 1.36 s and 3.01 p electrons, of which the p orbital along the axis of Vzz holds 0.91 electrons, and the two across it 1.05 each on average. These counts move charge from anions to cations, so they compare only between sites with like neighbours, and to about 0.03 electron. In our tests an imbalance of under 0.2 electron followed the gradient poorly. In a few test crystals an s electron was worth about +3.6 mm/s of shift, and a p electron −0.4."]}, "run_times": {"this_property": ["r²SCAN single point with electric field gradients (9 atoms, 2,904 k-points): 17 s on 16 vCPUs (AMD EPYC).", "r²SCAN single point with electric field gradients (9 atoms, 1,539 k-points): 41 s on 4 vCPUs (AMD EPYC).", "r²SCAN single point (9 atoms, 735 k-points): 31 s on 4 vCPUs (AMD EPYC).", "Together these used 9.3 vCPU-minutes."]}}